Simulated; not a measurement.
{"formula": "Tl2UPu2S6", "space_group": "C2/m", "property": "effective masses", "method": {"name": "r²SCAN+rVV10 without spin–orbit coupling or phonons, as the bare bands' conductivity masses, averaged over each edge's carriers at 300 K", "program": "The DFT code and BoltzTraP2 26.3.1", "known_error": "We have no test on magnets or on bands as narrow as its electrons', whose masses depend strongly on the functional, and whose real carriers often hop as small polarons."}, "notes": ["A carrier's mass is the harmonic mean over directions.", "The distance to the next band is the least at one k-point, among the states within 0.1 eV of the edge.", "A density-of-states mass is that of one band with both spins which would hold as many carriers.", "The moments are held in their order, which a real crystal may have lost at 300 K. Another order, even of nearly the same energy, can halve or double a heavy mass.", "In reality an actinide's 5f bands are much changed by spin–orbit coupling and by correlation, which are left out, so the figures for any edge that is made of them are only a rough guide.", "Coordinates of k are in the reciprocal axes of the conventional cell.", "The remaining notes are on the crystal's structure and ground state.", "A partly filled 5f shell has several states in r²SCAN, and a calculation can end in one that is up to 0.1 eV per atom above the lowest, with another gap and another ranking of the magnetic orders.", "The ground state's moments on uranium and plutonium are the spins alone, without the orbital moments that spin–orbit coupling brings. The real moments on uranium and plutonium, and their order, may be quite different, or they may vanish.", "r²SCAN puts the filled 5f levels of uranium and plutonium too high and the empty ones too low, so the real gap may be much wider than r²SCAN's.", "r²SCAN+rVV10 can choose the wrong magnetic order, or give one to a crystal that really has none."], "caution": "Some of these results are doubtful; see the notes after them.", "values": {"electron_mass_mₑ": 5.5, "electron_masses_by_direction_mₑ": {"at 14° from the normal to the bc plane": 4.0, "along b": 4.7, "at 14° from c": 12}, "electron_density_of_states_mass_mₑ": 5.3, "effective_density_of_conduction_states_at_300_K_per_cm3": 3.1e+20, "conduction_bottom_at": "near k = (0, 0.64, 0)", "distance_to_the_next_conduction_band_of_its_spin_eV": 0.0, "distance_to_the_conduction_bottom_of_the_other_spin_eV": 0.77, "hole_mass_mₑ": 1.7, "hole_masses_by_direction_mₑ": {"along a": 0.8, "along b": 2.3, "normal to the ab plane": 19}, "hole_density_of_states_mass_mₑ": 2.3, "effective_density_of_valence_states_at_300_K_per_cm3": 8.9e+19, "valence_top_at": "near k = (0.36, 1, −0.1)", "distance_to_the_next_valence_band_of_its_spin_eV": 0.35, "distance_to_the_valence_top_of_the_other_spin_eV": 1.47}, "structure": {"cell": {"a": 7.074, "b": 12.232, "c": 7.709, "beta": 108}, "sites": [["Tl", "4g", 0, 0.1699, 0], ["U", "2c", 0, 0, 0.5], ["Pu", "4h", 0, 0.3353, 0.5], ["S", "4i", 0.2572, 0, 0.2992], ["S", "8j", 0.2278, 0.1627, 0.6957]], "relaxed_in": "r²SCAN+rVV10", "starting_structure": "a calculated one from the Alexandria database"}, "ground_state": {"method": "r²SCAN+rVV10", "program": "dft", "energy_above_hull_meV_per_atom": 56, "magnetic_order": "ferromagnetic"}, "notes_on_the_results": {"notes": ["HSE06 puts the conduction bottom at zone-boundary point k = (0, 0, 0.5), so the electrons' masses may differ from these.", "HSE06 puts the valence top at zone-boundary point k = (0, 0, 0.5), so the holes' masses may differ from these.", "The gap of these bands, 0.24 eV, is well under HSE06's, 2.06, so their edges may be other states than the real ones, or have other shapes.", "The remaining notes are on the crystal's structure and ground state.", "The gap depends on the magnetic order: on the k-points of the final runs in r²SCAN+rVV10, an order with opposed spins at +1.5 meV per U or Pu atom has a gap about 0.5 eV wider than the given order's."]}, "run_times": {"this_property": ["r²SCAN+rVV10 single point with band energies, 7 runs (11 atoms, 135 k-points, spin-polarised): from 2.0 min (bands at 2 k-points) to 4.1 min (bands at 320 k-points) on 16 vCPUs (Intel Xeon), summing to 22 min.", "BoltzTraP2, band interpolation and Boltzmann transport (11 atoms, 9 bands, 582 irreducible k-points): 31 s on 4 vCPUs (AMD EPYC).", "Together these used 5.9 vCPU-hours."]}}